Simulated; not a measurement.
{"reaction": "BiH2(nPr) → BiH2 + nPr", "what": "Loss of nPr from dihydrido(propyl)bismuth as a radical, in the gas", "ligands": {"nPr": "propyl"}, "about": "Each species is calculated as one uncharged molecule in vacuum, in its lowest form found, whatever its form in a real solid, liquid or vapour. Molecules are chosen to fill series, and some have never been made.", "series": ["Loss of nPr from MH2(nPr) as a radical, in the gas", "Loss of X from BiH2X as a radical, in the gas", "Loss of nPr from Bi(nPr)Z2 as a radical, in the gas"], "method": {"program": "The DFT code, in Gaussian basis sets, with all electrons and scalar relativity (X2C).", "structures": "Shapes, conformers and spins were searched with the learned potential OrbMol-v2. The lowest few of each spin were then relaxed in PBE0-D3(BJ), which also gave the harmonic vibrations. That used x2c-TZVPPall on C and H, and the energies' basis on other atoms.", "energies": "Single points on those structures, each with a search for lower electronic states, in x2c-TZVPPall (quadruple zeta from K on) with added diffuse functions, and with no counterpoise correction. Open shells are unrestricted, and so is a singlet where that lowers it. Each species has the spin that is lowest in ωB97M-V, which is the main method. ωB97M(2) is a double hybrid.", "CCSD(T)": "On restricted Hartree–Fock orbitals, in x2c-TZVPPall, plus MP2's change on going to x2c-QZVPPall with added diffuse functions. Hf to Hg instead have cc-pwCVTZ-PP and cc-pwCVQZ-PP, with core potentials. The valence is correlated, with any shells just under it, and the rest is frozen. It isn't extrapolated to a complete basis.", "thermal_terms": "An ideal gas at 1 bar, of rigid rotors with PBE0-D3(BJ)'s unscaled harmonic vibrations. The entropy of modes under about 100 cm⁻¹ is damped by Grimme's formula. Only one conformer counts, so entropies and free energies of floppy molecules are rough. All the methods share these terms, and the spin–orbit shift.", "charges_and_bond_orders": "Intrinsic charges and spin populations come from the DFT code's own form of intrinsic atomic orbitals, and bond orders are Wiberg–Mayer indices in similar orbitals.", "spin_orbit_coupling": "Its shift is that of self-consistent two-component PBE0, in a triple-zeta basis with spin–orbit core potentials on heavy atoms. A light degenerate radical has its first-order lowering instead, and a free F, Cl or Br atom has its hydride's shift plus that lowering (an atom's from the DFT code's built-in PBE atom)."}, "check_against_measurements": "This reaction counts as unchecked, as the check had too few cases like it. On 36 measured main-group bond enthalpies (nearly all to H, halogens or alkyls, and none of them to Ga or In), ωB97M-V is off by a mean of 10 kJ/mol (3.1%), and passes the marks that were set beforehand.", "check_of_the_search": "Of 139 random reactions that were searched again, with 2.5 times the effort and other random starts, 0 of 263 species and 2 of 32 saddles came out over 4 kJ/mol lower. The largest fall in a barrier was 41 kJ/mol (13%). The reaction enthalpies moved by a mean of 0.1 kJ/mol (0.04%). That leaves out 1 whose repeat hadn't ended.", "products_less_reactants": {"enthalpy_at_298_K_kJ_per_mol": {"ωB97M-V": 191.3, "PBE0-D3(BJ)": 189.4, "r²SCAN-D4": 173.2, "ωB97M(2)": 200.1, "CCSD(T)": 198.0}, "agreement": "The 5 values agree on its sign. They span 27 kJ/mol, or 14% of ωB97M-V's.", "its_parts_kJ_per_mol": {"ωB97M-V electronic energy": 213.7, "spin–orbit shift": -7.7, "PBE0-D3(BJ) zero-point energy": -19.7, "heating to 298 K": 4.9}, "PBE0-D3(BJ)_entropy_at_298_K_J_per_mol_K": 175, "ωB97M-V_Gibbs_energy_at_1_bar_kJ_per_mol": {"298 K": 139, "500 K": 103, "700 K": 67}, "D3(BJ)_dispersion's_part_of_PBE0's_value_kJ_per_mol": 9.8}, "the_broken_bond_in_PBE0-D3(BJ)": {"ligand": "nPr", "distances_Å": {"Bi–C": 2.261}, "bond_order": 0.95, "relaxed_force_constant_N_per_m": 173, "ligand's_intrinsic_charge_e": -0.18, "ligand's_Bader_charge_e": -0.26, "electronic_energy_to_part_the_unrelaxed_fragments_kJ_per_mol": 240, "their_relaxation_afterwards_kJ_per_mol": {"the rest": 0, "the ligand": -29}}, "ceilings_on_the_rate": {"method": "A rough ceiling, as no path was searched: the equilibrium constant, times the rate at which the two products would rejoin if every collision of hard spheres 5 Å across did so, and at most kT/h. A barrier to rejoining, a change of spin or the need to line up makes the real rate lower, perhaps by powers of ten. It's the forward rate alone, in the high-pressure limit, so a small molecule at a reactor's pressure can be far slower, and a surface far faster. The rates aren't checked against measurements, and an error of 10 kJ/mol changes one 8-fold at 300 °C. The methods share their entropies, whose error can be tenfold too, and isn't in the spread.", "200 °C": {"log10_of_the_rate_per_s": {"ωB97M-V": -2.1, "PBE0-D3(BJ)": -1.9, "r²SCAN-D4": -0.1, "ωB97M(2)": -3.1, "CCSD(T)": -2.8}, "spread_across_methods_in_powers_of_ten": 3.0, "in_ωB97M-V": {"set_by": "the products' parting", "ΔH_kJ_per_mol": 191, "log10_of_the_prefactor_of_exp(−ΔH/RT)_per_s": 19.0}}, "300 °C": {"log10_of_the_rate_per_s": {"ωB97M-V": 1.6, "PBE0-D3(BJ)": 1.7, "r²SCAN-D4": 3.2, "ωB97M(2)": 0.8, "CCSD(T)": 0.9}, "spread_across_methods_in_powers_of_ten": 2.5, "in_ωB97M-V": {"set_by": "the products' parting", "ΔH_kJ_per_mol": 191, "log10_of_the_prefactor_of_exp(−ΔH/RT)_per_s": 18.9}}, "400 °C": {"log10_of_the_rate_per_s": {"ωB97M-V": 4.1, "PBE0-D3(BJ)": 4.3, "r²SCAN-D4": 5.5, "ωB97M(2)": 3.4, "CCSD(T)": 3.6}, "spread_across_methods_in_powers_of_ten": 2.1, "in_ωB97M-V": {"set_by": "the products' parting", "ΔH_kJ_per_mol": 190, "log10_of_the_prefactor_of_exp(−ΔH/RT)_per_s": 18.9}}}, "species": [{"species": "BiH2(nPr)", "name": "dihydrido(propyl)bismuth", "formula": "C3H9Bi", "spin": "singlet", "starts_relaxed": {"by the learned potential": 32, "by DFT, until clearly higher": 3}, "in_PBE0-D3(BJ)": {"bonds_to_the_centre": [{"ligand": "H", "count": 2, "distances_Å": {"Bi–H": 1.79}, "bond_order": 0.97, "relaxed_force_constant_N_per_m": 194, "ligand's_intrinsic_charge_e": -0.11}, {"ligand": "nPr", "count": 1, "distances_Å": {"Bi–C": 2.261}, "bond_order": 0.95, "relaxed_force_constant_N_per_m": 173, "ligand's_intrinsic_charge_e": -0.18}], "angles_degrees": {"C–Bi–H": [92], "H–Bi–H": [90]}, "centre's_charge_e": {"intrinsic": 0.41, "Bader": 0.85}, "dipole_moment_D": 0.91, "highest_filled_level_eV": -6.94, "orbital_gap_eV": 6.41, "zero_point_energy_kJ_per_mol": 277.8, "entropy_at_298_K_J_per_mol_K": 354, "strongest_harmonic_infrared_bands_[cm⁻¹,km/mol]": [[1812, 474], [3039, 36], [3058, 30], [3115, 34], [3120, 48]], "atoms_Å": "Bi 0.000 0.000 0.000; H 1.670 0.303 -0.568; H -0.059 -1.511 -0.958; C 2.272 -2.801 2.874; C 1.820 -2.112 1.595; C 0.729 -1.089 1.843; H 2.667 -2.077 3.591; H 3.055 -3.536 2.676; H 1.440 -3.321 3.355; H 1.463 -2.860 0.880; H 2.676 -1.627 1.117; H 1.064 -0.307 2.530; H -0.159 -1.550 2.282"}}, {"species": "BiH2", "name": "bismuth dihydride", "formula": "H2Bi", "spin": "doublet", "⟨S²⟩_in_ωB97M-V": 0.753, "starts_relaxed": {"by the learned potential": 8, "by DFT, until clearly higher": 3}, "in_PBE0-D3(BJ)": {"bonds_to_the_centre": [{"ligand": "H", "count": 2, "distances_Å": {"Bi–H": 1.788}, "bond_order": 0.99, "relaxed_force_constant_N_per_m": 197, "ligand's_intrinsic_charge_e": -0.09}], "angles_degrees": {"H–Bi–H": [90]}, "centre's_charge_e": {"intrinsic": 0.19, "Bader": 0.57}, "centre's_intrinsic_spin_population": 1.06, "dipole_moment_D": 0.89, "highest_filled_level_eV": -6.08, "orbital_gap_eV": 3.09, "zero_point_energy_kJ_per_mol": 26.5, "entropy_at_298_K_J_per_mol_K": 243, "strongest_harmonic_infrared_bands_[cm⁻¹,km/mol]": [[773, 23], [1827, 461]], "atoms_Å": "Bi 0.000 0.000 0.000; H -1.733 -0.134 -0.418; H 0.311 -1.560 -0.816"}}, {"species": "nPr", "name": "propyl radical", "formula": "C3H7", "smiles": "[CH2]CC", "spin": "doublet", "⟨S²⟩_in_ωB97M-V": 0.753}], "run_times": ["search over shapes, conformers and spins, with the learned potential OrbMol-v2, 3 runs (3 to 13 atoms): 12 to 42 s each on 4 vCPUs (AMD EPYC, Intel Xeon).", "PBE0-D3(BJ) relaxations and vibrations, in the DFT code (13 atoms): 221 s on 8 vCPUs (AMD EPYC).", "single points in four functionals, with PBE0's charges and bond orders, in the DFT code (13 atoms): 88 s on 8 vCPUs (AMD EPYC).", "PBE0-D3(BJ) relaxations and vibrations, in the DFT code, 2 runs (3 to 10 atoms): 15 to 92 s each on 4 vCPUs (AMD EPYC).", "single points in four functionals, with PBE0's charges and bond orders, in the DFT code, 2 runs (3 to 10 atoms): 35 s each on 4 vCPUs (AMD EPYC).", "PBE0 single points without and with spin–orbit coupling, in the DFT code, 3 runs (3 to 13 atoms): 5 to 13 s each on 4 vCPUs (AMD EPYC).", "CCSD(T) in a triple-zeta basis, and MP2 in a quadruple-zeta one, in the DFT code (13 atoms): 48 s on 16 vCPUs (AMD EPYC).", "CCSD(T) in a triple-zeta basis, and MP2 in a quadruple-zeta one, in the DFT code (3 atoms): 8 s on 4 vCPUs (AMD EPYC).", "CCSD(T) in a triple-zeta basis, and MP2 in a quadruple-zeta one, in the DFT code (10 atoms): 22 s on 8 vCPUs (AMD EPYC).", "PBE0-D3(BJ) single points of the two unrelaxed fragments, in the DFT code (3 atoms): 9 s on 4 vCPUs (AMD EPYC)."]}